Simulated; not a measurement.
{"formula": "Sc4ZrGa5", "space_group": "P4/mmm", "property": "orbital make-up of the electronic states", "method": {"name": "r²SCAN, with Löwdin's projections of the states", "program": "our DFT code", "known_error": "In our tests on 61 crystals, our DFT code and VASP agreed within 0.05 eV on a centre and 1 point on a share nine times in ten, but another choice of orbitals often changes a share by 10 to 60% of itself, and typically moves a centre by 0.1 eV, or by 0.3 for an early metal's d and 0.7 for a metal's p."}, "notes": ["Our DFT code projects the states on free atoms' orbitals, made orthogonal by Löwdin's method, and our own script averages over energy, so counts and shares are approximate.", "A shell's centre is the mean energy of the middle 80% of its filled states, over all its element's atoms, and its marks are the means around their 10% and 90% points. Its count includes its share of the bonds, so a formally empty shell has one too.", "Energies are from the Fermi level, and states are counted down to −17 eV. A shell may have gaps between its marks, so its centre is a mean and needn't be a level. Weight in a distant band can pull a mark far out, and the centre too.", "Densities of states are of both spins, and are converged to about 5%, except beside narrow peaks and in dips. Those at the Fermi level are averaged over about 0.1 eV, so beside a steep edge they take in its tail.", "The rest of the states lies in shells that aren't named, such as most elements' outer s, or in no orbital, as between the atoms. Most metals' empty p shells aren't projected on, so their neighbours' counts and shares take in part of that weight.", "The d shell of Sc is wide enough to take in part of the neighbours' states, so its weight in the filled states and at the Fermi level can be too high."], "caution": "The crystal's structure or ground state is in some doubt; see the notes after the results.", "values": {"filled_shells": {"Sc 3d": {"electrons_per_atom": 1.9, "centre_eV": -1.84, "lower_mark_eV": -5.6, "upper_mark_eV": -0.3}, "Zr 4d": {"electrons_per_atom": 3.2, "centre_eV": -1.93, "lower_mark_eV": -5.6, "upper_mark_eV": -0.3}, "Ga 4s": {"electrons_per_atom": 1.2, "centre_eV": -6.64, "lower_mark_eV": -8.6, "upper_mark_eV": -3.3}, "Ga 4p": {"electrons_per_atom": 2.4, "centre_eV": -2.66, "lower_mark_eV": -6.6, "upper_mark_eV": -0.9}}, "states_at_the_fermi_level_per_eV_per_atom": 0.59, "mean_states_per_eV_per_atom_in_ranges_from_the_fermi_level": {"−1.5 to 0 eV": 0.56, "−0.3 to 0 eV": 0.43, "0 to 0.3 eV": 0.63, "0 to 1.5 eV": 0.67}, "shares_at_the_fermi_level_percent": {"Sc 3d": 58, "Ga 4p": 19, "Zr 4d": 15, "Ga 4s": 3, "the rest": 5}, "states_at_the_fermi_level_per_eV_per_atom_of_its_element": {"Sc 3d": 0.84, "Zr 4d": 0.89, "Ga 4s": 0.036, "Ga 4p": 0.23}}, "structure": {"cell": {"a": 3.058, "c": 19.865}, "sites": [["Sc", "2g", 0, 0, 0.2007], ["Sc", "2g", 0, 0, 0.4001], ["Zr", "1a", 0, 0, 0], ["Ga", "1d", 0.5, 0.5, 0.5], ["Ga", "2h", 0.5, 0.5, 0.101], ["Ga", "2h", 0.5, 0.5, 0.3006]], "relaxed_in": "r²SCAN", "starting_structure": "a calculated one from the Alexandria database"}, "ground_state": {"method": "r²SCAN", "program": "our DFT code", "energy_above_hull_meV_per_atom": 69, "magnetic_order": "antiferromagnetic", "kind_of_order_is_decided_in_this_method": false}, "notes_on_the_results": {"notes": ["Within 1.5 eV of the Fermi level the density of states, per eV and atom and averaged over about 0.1 eV, is highest (0.84) at +0.85 eV. Within 1.5 eV of the Fermi level it is lowest (0.37) at −0.25 eV.", "The remaining notes are on the crystal's structure and ground state.", "The magnetic order is undecided, since the lowest states are too close to rank with confidence. DFT often gives a metal weak moments that the real one lacks, so this one's may not be real."]}, "run_times": {"this_property": ["Our DFT code, r²SCAN single point with density of states (10 atoms, 432 k-points, 1,764-point k-mesh for the density of states, spin-polarised): 76 s on 16 vCPUs (AMD EPYC)."]}}